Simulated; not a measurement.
{"property": "core-level binding energies and their shifts (XPS)", "surface": "bare monoclinic HfO₂(-111)", "species": "SiMe2(NMe2)2 (bis(dimethylamino)dimethylsilane), after a reaction on the surface. It is split into C4H12NSi (bonded to the surface's Hf and O) and C2H6N (bonded to the surface's Hf). Within the adsorbate 1 Si–N bond opened.", "structure_from": "r²SCAN+rVV10 in our DFT code relaxed it, after a search with a learned potential. That search was for the whole adsorbate and met this product on the way, so other products may lie lower, and the barrier to it wasn't calculated. In that functional it lies at -2.72 eV from the clean slab and the free adsorbate.", "series": ["Core levels of the products of the adsorption of SiMe2(NMe2)2 on bare oxides, changing the oxide", "Core levels of the products of the adsorption of SiMe2(NMe2)2 on monoclinic HfO₂(-111), changing how the surface is ended"], "slab": "The slab was cut from the bulk crystal, with 3 trilayers, of which the lowest is held. Its back is bare and relaxed. Here its cell has 72 O, 36 Hf, Si, 6 C, 18 H and 2 N in all, on 1.31 nm², which makes 0.76 of the added species per nm².", "definition": "A binding energy is the energy that takes one electron out of that atom's core shell, with the other electrons relaxed and the nuclei held, as in the main line of an X-ray photoelectron spectrum (XPS). It counts from the clean face's vacuum level, with the substrate's own lines held where they are on the clean face, as spectra are aligned in practice. A measured spectrum counts from the sample's Fermi level, and so lies several eV lower, so it's the distances between the lines here, the substrate's included, that compare with one. A shift is this line less the other, so that a positive one is a higher binding energy. Its initial-state part is the change in the depth of the shell's Kohn–Sham level without a hole, and its final-state part is the rest, which is negative where the hole is better screened. Satellites, multiplets and vibrations are left out.", "method": "Plane-wave PAW DFT in VASP 6.6.1, in r²SCAN, HSE06 and PBEsol, all on that one structure, with a cutoff of 450 eV, real-space projectors, Gaussian smearing of 0.05 eV, the Γ point, and the Coulomb kernel cut off across the vacuum. The PAW files are O, Hf_sv_GW, Si_GW, C, H and N_GW. Each energy is the difference of two self-consistent total energies, with and without the hole (ΔSCF). The hole is spherical and has no spin, and the rest of the core is frozen. The runs have no spin. The electron leaves the slab. Our own classical correction turns the thin slab, with a hole in every cell, into a thick solid with one hole. It treats the hole as a charge in a layered dielectric (after Komsa and Pasquarello, Phys. Rev. Lett. 110, 095505, 2013), whose permittivity is the slab's own answer to a field in r²SCAN. With a hole the bands' fillings are held, with few or no empty bands, so VASP's warnings of too few bands and of their order are expected. The energy is minimised until a step gains under 3 meV, or for at most 16 steps (twice, if those still gain over 30), in PBEsol from the ground state's orbitals, and then in each other functional from the last one's. That aims at the state which grows out of the ground state, though where the hole pulls an empty level down, electrons can drift into it. Charges are Bader's, from critic2, and count the hole's own. They're only a rough guide to a shift, since a hole makes its atom's basin swell, and the border between two atoms of one element moves easily. So a species' gain of Bader electrons overstates what the hole draws from the slab, most of all where its atom is bonded to the surface. A bond here is a distance within about 0.4 Å of the sum of two covalent radii. For H that is 0.3 Å, so a line's fragment may be named without an H that bridges to the surface.", "scale": "The calculation gives only differences, so each functional is made to match one measured line of each element, which no shift depends on: Si 2p3/2 at 107.1 eV in SiH4 gas (our estimate from the 107.3 eV that Ozaki et al., 2016 give for Si 2p, which we take for the doublet's centre); N 1s at 405.52 eV in NH3 gas (as given by Jana and Herbert, 2023); C 1s at 290.84 eV in CH4 gas (as given by Wang and Chong, 2025); Hf 4f7/2 at 14.2 eV from the Fermi level in hafnium (as given by the X-Ray Data Booklet), with HSE06 made to match r²SCAN on HfCl4 gas instead; O 1s at 539.9 eV in H2O gas (as given by Ozaki et al., 2016). ", "known_errors": "Our lab check was on OH, water and small molecules on oxides, half of them on TiO₂. r²SCAN missed 14 measured shifts between two lines of one element in one sample by 0.30 eV on average, or 11% of their mean size (HSE06 by 0.31 eV and PBEsol by 0.29 eV), and by 1.1 at most, and had the right sign in 14 of the 14 of 0.2 eV or more. It missed 4 distances between lines of unlike elements by 0.34 eV on average, or 0.16% (HSE06 by 0.26 eV and PBEsol by 0.53 eV), and by 0.5 at most. That met our own marks. It had no case like this one, with such a species on this sort of substrate, so these values' errors may be larger. A transition metal's own line in a compound is less sure: r²SCAN missed 6 measured shifts of Ti, Cr, Fe and Co between gases by 0.45 eV on average, or 18% (HSE06 by 0.30 eV). The scale of Hf is set in a metallic crystal, and carries over to other materials less well. On such scales r²SCAN's binding energies of gases were off from measurements by -0.1 to +0.1 eV for Sn, -1.2 to -0.3 eV for Ti, -1.1 to -0.3 eV for Cr, +0.3 to +0.4 eV for Fe and +0.2 to +0.9 eV for Co (at most 0.3%), and no other element was tested. A distance between such a line and another element's has that error too, and shifts between like compounds should be surer. On the molecules by which we chose the PAW files, r²SCAN's shifts differed on average from those of all-electron PySCF, whose whole core relaxes, by 0.18 eV for Si (7%; 6 molecules; 0.11 eV in the final-state part alone), 0.04 eV for N (1%; 8 molecules; 0.02 eV in the final-state part alone), 0.05 eV for C (1%; 10 molecules; 0.03 eV in the final-state part alone), 0.04 eV for Hf (2%; 3 molecules; 0.25 eV in the final-state part alone) and 0.03 eV for O (2%; 8 molecules; 0.05 eV in the final-state part alone). In tests on a few insulators and semiconductors, a line moved by 0.03 eV on average and 0.16 at most with the holes twice as far apart, at the same coverage (21 holes, in PBEsol); by 0.03 eV on average and 0.10 at most with a thicker slab (9 holes, in PBEsol); by 0.01 eV on average and 0.08 at most with a finer k-mesh (15 holes, in PBEsol); by 0.03 eV on average and 0.13 at most with a cutoff of 600 eV and exact projectors (9 holes, in r²SCAN). Between our thin slabs of one compound, the distance of the substrate's own lines from each other varies by up to about 0.4 eV (0.7 in SrTiO₃). No shift of a surface species from a free molecule was checked against measurements, and such a one also has the error of the face's vacuum level. The lines are for this coverage, and include the field of the species in the other cells. In three PBEsol tests outside metals, a quarter of the coverage moved a line by 0.14 to 0.37 eV, or 14 to 27% of the species' change to the vacuum level. A line also depends on its structure: bonds 0.02 Å shorter moved one molecule's Hf 4f by 0.22 eV.", "substrate": {"about": "Its own lines are of a hole on one atom near the clean slab's middle, which is only 4 Å under its outermost atoms, moved by their initial-state shifts to the mean of that element's atoms there.", "binding_energy_eV": {"Hf 4f7/2": {"r²SCAN": 21.57, "HSE06": 21.54, "PBEsol": 21.24}, "O 1s": {"r²SCAN": 535.48, "HSE06": 535.48, "PBEsol": 535.65}}, "standard_deviation_of_those_atoms'_levels_in_r²SCAN_eV": {"Hf": 0.1, "O": 0.33}, "electronic_permittivity_in_the_slab's_middle_in_r²SCAN": 4.5, "change_of_the_vacuum_level_from_the_clean_face's_in_r²SCAN_eV": -0.97}, "lines": [{"line": "Si 2p3/2", "atom": "Si1", "which_is": "Si in C4H12NSi, bonded to N and 2 C, and to O of the surface", "atoms_like_it_with_itself": 1, "bond_lengths_ang": {"N": [1.8], "C": [1.85, 1.86], "surface O": [1.63]}, "height_over_the_clean_face's_outermost_heavy_atom_ang": 1.6, "binding_energy_eV": {"r²SCAN": 106.78, "HSE06": 106.83, "PBEsol": 106.7}, "shifts": [{"from": "free SiMe2(NMe2)2's Si bonded to 2 N and 2 C", "eV": {"r²SCAN": 0.84, "HSE06": 0.85, "PBEsol": 0.79}, "initial-state_part_in_r²SCAN_eV": 1.8, "final-state_part_in_r²SCAN_eV": -0.96}], "in_r²SCAN": {"bader_charge_without_and_with_the_hole_e": [2.96, 2.49], "species'_gain_of_bader_electrons_with_the_hole": 0.27, "correction_for_the_hole's_images_already_included_eV": 2.66}}, {"line": "N 1s", "atom": "N2", "which_is": "N in C2H6N, bonded to 2 C, and to Hf of the surface", "atoms_like_it_with_itself": 1, "bond_lengths_ang": {"C": [1.45, 1.46], "surface Hf": [2.1]}, "height_over_the_clean_face's_outermost_heavy_atom_ang": 0.9, "binding_energy_eV": {"r²SCAN": 402.38, "HSE06": 402.39, "PBEsol": 402.57}, "shifts": [{"from": "free SiMe2(NMe2)2's N bonded to 2 C and Si", "eV": {"r²SCAN": -1.27, "HSE06": -1.29, "PBEsol": -1.24}, "initial-state_part_in_r²SCAN_eV": 0.38, "final-state_part_in_r²SCAN_eV": -1.65}], "in_r²SCAN": {"bader_charge_without_and_with_the_hole_e": [-1.25, -1.2], "species'_gain_of_bader_electrons_with_the_hole": 0.29, "correction_for_the_hole's_images_already_included_eV": 2.52}}, {"line": "C 1s", "atom": "C3", "which_is": "C in C2H6N, bonded to 3 H and N", "atoms_like_it_with_itself": 1, "bond_lengths_ang": {"H": [1.09, 1.1, 1.1], "N": [1.46]}, "height_over_the_clean_face's_outermost_heavy_atom_ang": 1.9, "binding_energy_eV": {"r²SCAN": 290.22, "HSE06": 290.22, "PBEsol": 290.22}, "shifts": [{"from": "free SiMe2(NMe2)2's C bonded to 3 H and N", "eV": {"r²SCAN": -0.81, "HSE06": -0.83, "PBEsol": -0.8}, "initial-state_part_in_r²SCAN_eV": 0.42, "final-state_part_in_r²SCAN_eV": -1.23}], "in_r²SCAN": {"bader_charge_without_and_with_the_hole_e": [0.33, -0.76], "species'_gain_of_bader_electrons_with_the_hole": 0.19, "correction_for_the_hole's_images_already_included_eV": 2.63}}, {"line": "C 1s", "atom": "C4", "which_is": "C in C2H6N, bonded to 3 H and N", "atoms_like_it_with_itself": 1, "bond_lengths_ang": {"H": [1.1, 1.1, 1.1], "N": [1.45]}, "height_over_the_clean_face's_outermost_heavy_atom_ang": 1.5, "binding_energy_eV": {"r²SCAN": 290.43, "HSE06": 290.44, "PBEsol": 290.4}, "shifts": [{"from": "free SiMe2(NMe2)2's C bonded to 3 H and N", "eV": {"r²SCAN": -0.61, "HSE06": -0.61, "PBEsol": -0.61}, "initial-state_part_in_r²SCAN_eV": 0.81, "final-state_part_in_r²SCAN_eV": -1.42}], "in_r²SCAN": {"bader_charge_without_and_with_the_hole_e": [0.41, -0.76], "species'_gain_of_bader_electrons_with_the_hole": 0.19, "correction_for_the_hole's_images_already_included_eV": 2.57}}, {"line": "N 1s", "atom": "N5", "which_is": "N in C4H12NSi, bonded to 2 C and Si, and to Hf of the surface", "atoms_like_it_with_itself": 1, "bond_lengths_ang": {"C": [1.47, 1.48], "Si": [1.8], "surface Hf": [2.5]}, "height_over_the_clean_face's_outermost_heavy_atom_ang": 1.6, "binding_energy_eV": {"r²SCAN": 404.62, "HSE06": 404.69, "PBEsol": 404.74}, "shifts": [{"from": "free SiMe2(NMe2)2's N bonded to 2 C and Si", "eV": {"r²SCAN": 0.96, "HSE06": 1.01, "PBEsol": 0.93}, "initial-state_part_in_r²SCAN_eV": 2.23, "final-state_part_in_r²SCAN_eV": -1.27}], "in_r²SCAN": {"bader_charge_without_and_with_the_hole_e": [-1.51, -1.32], "species'_gain_of_bader_electrons_with_the_hole": 0.17, "correction_for_the_hole's_images_already_included_eV": 2.66}}, {"line": "C 1s", "atom": "C6", "which_is": "C in C4H12NSi, bonded to 3 H and Si", "atoms_like_it_with_itself": 2, "bond_lengths_ang": {"H": [1.09, 1.09, 1.09], "Si": [1.85]}, "height_over_the_clean_face's_outermost_heavy_atom_ang": 2.9, "binding_energy_eV": {"r²SCAN": 289.9, "HSE06": 289.94, "PBEsol": 289.93}, "shifts": [{"from": "free SiMe2(NMe2)2's C bonded to 3 H and Si", "eV": {"r²SCAN": 0.32, "HSE06": 0.34, "PBEsol": 0.29}, "initial-state_part_in_r²SCAN_eV": 1.25, "final-state_part_in_r²SCAN_eV": -0.93}], "in_r²SCAN": {"bader_charge_without_and_with_the_hole_e": [-0.77, -1.42], "species'_gain_of_bader_electrons_with_the_hole": 0.16, "range_of_the_like_atoms'_initial-state_shifts_from_this_one_eV": [0.0, 0.19], "correction_for_the_hole's_images_already_included_eV": 2.81}}, {"line": "C 1s", "atom": "C7", "which_is": "C in C4H12NSi, bonded to 3 H and N", "atoms_like_it_with_itself": 2, "bond_lengths_ang": {"H": [1.09, 1.09, 1.1], "N": [1.47]}, "height_over_the_clean_face's_outermost_heavy_atom_ang": 2.2, "binding_energy_eV": {"r²SCAN": 291.29, "HSE06": 291.33, "PBEsol": 291.23}, "shifts": [{"from": "free SiMe2(NMe2)2's C bonded to 3 H and N", "eV": {"r²SCAN": 0.26, "HSE06": 0.28, "PBEsol": 0.22}, "initial-state_part_in_r²SCAN_eV": 1.38, "final-state_part_in_r²SCAN_eV": -1.12}], "in_r²SCAN": {"bader_charge_without_and_with_the_hole_e": [0.31, -0.78], "species'_gain_of_bader_electrons_with_the_hole": 0.14, "range_of_the_like_atoms'_initial-state_shifts_from_this_one_eV": [0.0, 0.07], "correction_for_the_hole's_images_already_included_eV": 2.71}}, {"line": "Hf 4f7/2", "atom": "Hf8", "which_is": "surface Hf bonded to 6 O, and to N of the species", "atoms_like_it_with_itself": 1, "bond_lengths_ang": {"O": [2.08, 2.14, 2.17, 2.17, 2.18, 2.4], "species N": [2.1]}, "height_over_the_clean_face's_outermost_heavy_atom_ang": -1.2, "binding_energy_eV": {"r²SCAN": 21.03, "HSE06": 20.99, "PBEsol": 20.71}, "shifts": [{"from": "the substrate's own line", "eV": {"r²SCAN": -0.54, "HSE06": -0.54, "PBEsol": -0.53}, "initial-state_part_in_r²SCAN_eV": -0.53, "final-state_part_in_r²SCAN_eV": -0.01}], "in_r²SCAN": {"bader_charge_without_and_with_the_hole_e": [2.59, 2.69], "correction_for_the_hole's_images_already_included_eV": 2.35}}, {"line": "Hf 4f7/2", "atom": "Hf9", "which_is": "surface Hf bonded to 6 O, and to N of the species", "atoms_like_it_with_itself": 1, "bond_lengths_ang": {"O": [2.04, 2.11, 2.14, 2.16, 2.2, 2.25], "species N": [2.5]}, "height_over_the_clean_face's_outermost_heavy_atom_ang": -0.9, "binding_energy_eV": {"r²SCAN": 21.84, "HSE06": 21.85, "PBEsol": 21.49}, "shifts": [{"from": "the substrate's own line", "eV": {"r²SCAN": 0.27, "HSE06": 0.31, "PBEsol": 0.25}, "initial-state_part_in_r²SCAN_eV": 0.27, "final-state_part_in_r²SCAN_eV": 0.0}], "in_r²SCAN": {"bader_charge_without_and_with_the_hole_e": [2.64, 2.75], "correction_for_the_hole's_images_already_included_eV": 2.35}}, {"line": "O 1s", "atom": "O10", "which_is": "surface O bonded to 2 Hf, and to Si of the species", "atoms_like_it_with_itself": 1, "bond_lengths_ang": {"Hf": [2.12, 2.25], "species Si": [1.63]}, "height_over_the_clean_face's_outermost_heavy_atom_ang": 0.1, "binding_energy_eV": {"r²SCAN": 536.4, "HSE06": 536.37, "PBEsol": 536.48}, "shifts": [{"from": "the substrate's own line", "eV": {"r²SCAN": 0.91, "HSE06": 0.89, "PBEsol": 0.82}, "initial-state_part_in_r²SCAN_eV": 0.22, "final-state_part_in_r²SCAN_eV": 0.69}], "in_r²SCAN": {"bader_charge_without_and_with_the_hole_e": [-1.5, -0.88], "correction_for_the_hole's_images_already_included_eV": 2.48}}], "agreement_of_the_functionals": {"shifts_whose_sign_they_agree_on": 10, "shifts_whose_sign_they_disagree_on": 0, "their_mean_span": "0.05 eV, or 7% of the shifts' mean size"}, "clean_face's_top_atoms'_binding_energies_in_r²SCAN_eV": ["O bonded to 2 Hf, 0.0 Å deep: 534.35", "Hf bonded to 6 O, 1.4 Å deep: 21.67", "O bonded to 3 Hf, 0.5 Å deep: 535.17", "Hf bonded to 7 O, 1.4 Å deep: 21.33", "O bonded to 4 Hf, 2.2 Å deep: 535.37", "O bonded to 3 Hf, 1.0 Å deep: 535.04", "O bonded to 3 Hf, 2.5 Å deep: 535.28"], "structure": {"about": "In Å, with z along the outward normal. The atoms with lines are numbered, and the rest of the species and the slab's nearest atoms follow.", "cell_ang": [[11.87, 0.0, 0.0], [-4.945, 11.033, 0.0], [0.0, 0.0, 23.0]], "atoms": ["Si1 0.00 0.00 0.00", "N2 0.73 -4.69 -0.72", "C3 1.53 -5.43 0.23", "C4 -0.56 -4.43 -0.12", "N5 -1.66 0.69 -0.01", "C6 0.20 -1.37 1.24", "C7 -1.78 2.06 0.53", "Hf8 0.90 -4.73 -2.82", "Hf9 -1.75 0.47 -2.50", "O10 0.02 -0.52 -1.54", "H -0.68 -2.01 1.31", "H 1.04 -2.00 0.93", "H 0.41 -0.97 2.23", "C 1.26 1.32 0.37", "H 2.26 0.93 0.19", "H 1.21 1.61 1.43", "H 1.14 2.23 -0.21", "H -0.45 -4.16 0.94", "H -1.06 -3.57 -0.59", "H -1.23 -5.31 -0.16", "H 1.61 -4.89 1.19", "H 2.54 -5.59 -0.15", "H 1.08 -6.41 0.46", "C -2.71 -0.14 0.61", "H -2.65 -1.16 0.24", "H -3.69 0.26 0.34", "H -2.62 -0.14 1.70", "H -1.06 2.72 0.06", "H -1.60 2.07 1.61", "H -2.78 2.44 0.34", "O -0.70 -0.36 -4.04", "O -1.10 -5.28 -2.86", "O -0.34 2.05 -2.51", "Hf 1.04 -1.36 -3.19", "O -3.48 0.52 -3.78", "O 1.30 -6.70 -3.55", "O -2.80 2.33 -2.14", "O -0.27 -2.90 -2.84", "O 2.97 -5.19 -2.33", "O 2.11 -3.16 -3.74", "O -2.84 -1.41 -2.16", "O 0.52 -4.80 -5.18", "Hf -2.25 -3.53 -2.85", "O -0.78 -7.74 -1.64", "O 3.41 2.20 -2.18", "Hf 1.56 2.61 -3.08", "O -3.45 -5.05 -2.06", "O 2.83 -1.35 -2.08", "O 1.97 0.60 -3.59", "Hf -2.31 -6.91 -2.57", "Hf -1.57 3.86 -2.82", "Hf -4.71 -1.05 -3.08", "O 0.46 4.39 -2.76", "Hf 4.00 -3.28 -2.54"]}, "run_times": ["the ground state of a slab in VASP, in PBEsol and then r²SCAN and then HSE06, with its answer to a field (135 atoms): 3,014 s on 16 vCPUs (AMD EPYC).", "a core hole of a slab in VASP, in PBEsol and then r²SCAN and then HSE06, 10 runs (135 atoms): 1,597 to 2,967 s each on 16 vCPUs (AMD EPYC)."]}